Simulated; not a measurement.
{"formula": "PtAuF6", "space_group": "P-1", "property": "relaxed structure and formation energy", "method": {"name": "r²SCAN", "program": "our DFT code", "known_error": "On oxides and halides in our tests, it missed measured formation enthalpies by 0.07 eV per atom and volumes by 1% on average. Its competing phases and elements may have used any of our builds. Put on one zero, their energies agreed within 0.13 meV per atom in nine of ten, but about one magnetic run in fifty ended in another state."}, "notes": ["A learned potential took the relaxation's first steps, and DFT finished it. No distortion of lower symmetry was looked for, except any that an order of spins or orbitals brings, so the crystal may be unstable against one.", "The values with spin–orbit coupling rest on a further run, with no atom moved and the spins started along c. All the others leave it out. In our tests on six compounds, our DFT code and VASP differed by 0.01 eV per atom on average in the coupling's effect on the formation energy.", "The hull is built from a list of measured and predicted phases of these elements, in the same method. Most of those were relaxed by a learned potential and then loosely by DFT, which in a few left the potential's cell as it was.", "In our tests the cohesive energies of 22 transition metals missed by 0.4 eV per atom on average, and a compound carries its elements' errors in proportion.", "A label such as Au1 counts that element's sites, in the structure's order.", "The formation energy is relative to fcc Pt, fcc Au and F₂ molecules.", "Our list of phases has no other structure of this formula, so none was compared.", "r²SCAN can choose the wrong magnetic order, or give one to a crystal that really has none."], "caution": "Some of these results are doubtful; see the notes after them.", "structure": {"cell": {"a": 5.011, "b": 5.07, "c": 10.28, "alpha": 79.25, "beta": 79.75, "gamma": 61.1}, "sites": [["Pt", "2i", 0.163, 0.3064, 0.2494], ["Au", "1a", 0, 0, 0], ["Au", "1h", 0.5, 0.5, 0.5], ["F", "2i", 0.1183, 0.6509, 0.8711], ["F", "2i", 0.105, 0.9856, 0.358], ["F", "2i", 0.1724, 0.4081, 0.6345], ["F", "2i", 0.2374, 0.6353, 0.1404], ["F", "2i", 0.4581, 0.2441, 0.3679], ["F", "2i", 0.5139, 0.9655, 0.8637]], "relaxed_in": "r²SCAN", "before_relaxation": {"source": "a guess, made by putting other elements into another crystal's structure, and relaxing or resizing it with learned potentials", "space_group": "P-1", "cell": {"a": 5.087, "b": 5.094, "c": 10.13, "alpha": 77.7, "beta": 77.81, "gamma": 61.27}, "sites": [["Pt", "2i", 0.177, 0.3008, 0.2501], ["Au", "1a", 0, 0, 0], ["Au", "1h", 0.5, 0.5, 0.5], ["F", "2i", 0.0971, 0.6614, 0.8693], ["F", "2i", 0.1152, 0.9774, 0.363], ["F", "2i", 0.1603, 0.4116, 0.6334], ["F", "2i", 0.2581, 0.6282, 0.1349], ["F", "2i", 0.4637, 0.2425, 0.3689], ["F", "2i", 0.4987, 0.974, 0.8629]]}}, "values": {"formation_energy_eV_per_atom": -1.314, "energy_above_hull_meV_per_atom": 0, "cohesive_energy_eV_per_atom": 3.11, "band_gap_eV": 0.97, "gap_is_direct": false, "least_direct_gap_eV": 1.21, "density_g_per_cm3": 7.52, "volume_Å3_per_atom": 13.97, "magnetic_order": "ferromagnetic", "kind_of_order_is_decided_in_this_method": false, "net_moment_μB_per_formula_unit": 1.0, "formation_energy_with_spin_orbit_eV_per_atom": -1.332, "band_gap_with_spin_orbit_eV": 0.88, "dimensions_of_bonding": 3, "is_polar": false, "nearest_neighbours_Å": {"Pt–F": 1.91, "Au–F": 2.1}, "neighbours": {"Pt": "6 F (2 at 1.91, 2 at 1.95 and 2 at 1.98 Å) [PtF₆ octahedron]", "Au1 and Au2": "6 F (4 at 2.10 to 2.20 and 2 at 2.65 to 2.66 Å) [AuF₄ square, angles 85 to 95°; more F from 3.11 Å]", "F1, F3, F4 and F5": "1 Pt at 1.95 to 1.98 Å and 1 Au at 2.10 to 2.20 Å (Pt–F–Au 122 to 137°)", "F2 and F6": "1 Pt at 1.91 Å and 1 Au at 2.65 to 2.66 Å (Pt–F–Au 129 to 136°)"}, "shortest_distances_of_other_pairs_Å": {"Pt–Au": 3.62}, "lowest_mixture_of_other_formulas": [{"formula": "PtF4", "space_group": "Fdd2", "share_of_atoms": 0.625, "formation_energy_eV_per_atom": -1.44, "structure_is_from": "the Materials Project"}, {"formula": "Au3F8", "space_group": "P2_1/c", "share_of_atoms": 0.344, "formation_energy_eV_per_atom": -1.132, "structure_is_from": "the Materials Project"}, {"formula": "Au", "share_of_atoms": 0.031}], "energy_above_that_mixture_meV_per_atom": -25}, "notes_on_the_results": {"notes": ["Through its 6 F, Pt shares corners with 6 Au. Through its 6 F, each Au shares corners with 6 Pt.", "The magnetic order is undecided, since the lowest states are too close to rank with confidence.", "The gap depends on the order: in r²SCAN and on the same k-points, another state, with opposed spins and no net moment, has a gap that is 0.06 eV wider.", "The band gap runs from the top of the valence bands at Γ in the majority spin to the bottom of the conduction bands at the zone-boundary point k = (0, 0.5, 0.5) in the other. The least direct gap within one spin lies at a point near k = (0.21, 0.2, 0.5). Here k is in the reciprocal axes of the conventional cell.", "Without a U, the gap in r²SCAN of a compound with moments on an open d shell can be several times too narrow."]}, "run_times": {"relaxation_and_ground_state": ["The learned potential PET-MAD, first guess at the structure, which DFT may not use (16 atoms): 13 s on 4 vCPUs (AMD EPYC).", "Our DFT code, r²SCAN single point, 25 runs (spin-polarised): from 8 s (16 atoms, 60 k-points, light settings) to 51 s (32 atoms, 96 k-points) on 16 vCPUs (AMD EPYC), summing to 7.4 min.", "Our DFT code, r²SCAN single point (16 atoms, 60 k-points, light settings): 20 s on 4 vCPUs (AMD EPYC).", "Our DFT code, r²SCAN relaxation (16 atoms, 96 k-points, spin-polarised, 7 steps): 26 s on 16 vCPUs (AMD EPYC).", "Our DFT code, r²SCAN single point with band energies, 3 runs (16 atoms, spin-polarised): from 12 s (60 k-points, bands at 22 k-points) to 52 s (192 k-points, bands at 347 k-points) on 16 vCPUs (AMD EPYC), summing to 92 s.", "Our DFT code, r²SCAN+SOC single point with band energies (16 atoms, 60 k-points, bands at 22 k-points): 1.7 min on 16 vCPUs (AMD EPYC).", "Together these used 3.0 vCPU-hours."]}}